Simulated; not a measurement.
{"material": "amorphous Sc₀.₈Ta₀.₂O₁.₂₄N₀.₃₁ on Si₃Ge", "family": "amorphous insulators on silicon, germanium and other cubic channels", "design": {"channel": "Si3Ge", "host": "Sc", "guest": "Ta", "share": 0.2, "nitrogen": 0.2}, "what": "one periodic stack of amorphous Sc₀.₈Ta₀.₂O₁.₂₄N₀.₃₁ and Si₃Ge(001), with two interfaces", "formula": "Sc40Ta10Ge24N18O74Si64", "method": "A stack is periodic, with two abrupt interfaces on Si₃Ge(001), and has no native oxide, interlayer, hydrogen or fixed charge. The insulator has just enough extra anions to take the electrons of the faces' cut bonds. The channel is an unstrained, ordered cell of eight atoms, and not a random alloy. The insulator was melted and quenched between the faces by the learned potential PET-MAD, with every mass set to 25 u, under restraints that keep the channel whole, its back bonds free of anions, the anions apart and the film unpolarised. Then r²SCAN relaxed it for up to about eight steps at one k-point, with the channel's inner planes held, and lined up the two sides by the potentials at their atoms. The insulator's edges are medians over 6 cells of the glass alone, which PET-MAD quenched and r²SCAN relaxed. They are from PBE0 with 1/ε∞ of exact exchange, in one snapshot of PET-MAD's zero-point and 300 K vibrations. The channel's edges are HSE06's at r²SCAN's lattice, with the valence edge raised as spin–orbit coupling raises r²SCAN's. The code is our DFT code, but for the channel's lattice and spin–orbit shift and the glass's ε∞, which are VASP's.", "check_against_measurements": {"summary": "This method failed its check, against internal photoemission from one group on 12 channels and photoemission from seven groups on silicon. Between channels, a change in the insulator's conduction edge over the channel's valence edge was 0.68 eV off (root mean square), where 0.5 was allowed and predicting no change gives 0.70. A change of insulator was 0.69 eV off for electrons, against 0.64, and 0.87 for holes, against 0.92. Without silica, both were about twice as far off as predicting no change. Against internal photoemission, the conduction edges of insulators other than silica lay 0.5 eV too low on silicon, on average, and 0.5 eV too high on germanium. Barriers for holes were 0.7 eV too high on average, and Al₂O₃'s and HfO₂'s on silicon 0.9 to 2.3 eV too high. Nine of the alloy channels weren't compared, SiGe among them. The channel's gap, which the barrier for electrons subtracts, is unchecked, as are the density, the permittivity and the bonds.", "properties": {}}, "caveats": ["The potential feels no long-range field, and it sets where the ions near the interface end up, and so the interface's dipole. Melting eight pairs again in r²SCAN moved their mean barriers by up to 0.7 eV, and the standard errors leave that out.", "A stack has a gap if r²SCAN gives it over 0.3 eV at its one k-point. The others are averaged in, and the mean is unsound if they are the majority.", "By our own rule, a cell is partly crystallised if its cations' strongest Bragg peak is over half a perfect crystal's. Glassy ones have 0.15 to 0.4 of it, and some lie between.", "The hybrid's gaps of these glasses can miss those of real films by about 2 eV either way. Silica's is 9.9 eV against a measured 8.9 (Afanas'ev and Stesmans, 2000)."], "against_photoemission": "This very pair wasn't compared. In the check's Sc₂O₃ on Si, the insulator's conduction edge over the channel's valence edge is 0.33 eV below one group's measured value, and the barrier for holes is 0.51 eV above what follows from that group's gap of the insulator. Nitrogen moves the valence edge, and this design may miss by another amount.", "this_stack": {"electron_barrier_ev": 1.462, "hole_barrier_ev": 2.247, "r2scan_gap_at_one_k_point_ev": 0.733}, "mean_of_all_stacks": {"electron_barrier_ev": 1.305, "hole_barrier_ev": 2.404, "percent_with_a_gap": 70.0}, "partly_crystallised": false, "strongest_bragg_peak_of_the_cations": 0.248, "mean_atom_of_the_channel_faces": {"bonds_to_insulator_anions": 1.938, "bonds_to_insulator_cations": 0.0, "bonds_along_the_face": 0.0, "share_with_under_four_bonds": 0.062}, "largest_force_left_ev_angstrom": 0.211, "quench_ps": 13.8, "structure_from_learned_potential": {"lattice_angstrom": [[10.99, 0.0, 0.0], [0.0, 10.99, 0.0], [0.0, 0.0, 31.361]], "sites_fractional": [["Si", 0.0245, 0.0157, 0.451], ["Si", 0.2487, 0.2061, 0.4478], ["Si", 0.9565, 0.4641, 0.4436], ["Si", 0.2842, 0.7579, 0.4356], ["Si", 0.4852, 0.952, 0.4428], ["Si", 0.7469, 0.2628, 0.4396], ["Si", 0.527, 0.532, 0.4347], ["Si", 0.7513, 0.7226, 0.4365], ["Ge", 0.1289, 0.3637, 0.4056], ["Si", 0.3826, 0.1089, 0.399], ["Ge", 0.1263, 0.874, 0.4007], ["Si", 0.3895, 0.632, 0.3894], ["Ge", 0.6201, 0.3733, 0.393], ["Si", 0.8792, 0.1232, 0.4027], ["Ge", 0.6331, 0.8666, 0.3963], ["Si", 0.8843, 0.613, 0.3932], ["Si", 0.0013, 0.2476, 0.3549], ["Ge", 0.2482, 0.9983, 0.352], ["Si", 0.004, 0.7501, 0.3526], ["Ge", 0.2492, 0.4962, 0.3539], ["Si", 0.4946, 0.2433, 0.352], ["Ge", 0.7565, 0.0035, 0.3535], ["Si", 0.5078, 0.7552, 0.3477], ["Ge", 0.7495, 0.4994, 0.349], ["Si", 0.1236, 0.1264, 0.3066], ["Si", 0.3764, 0.3736, 0.3066], ["Si", 0.1236, 0.6264, 0.3066], ["Si", 0.3764, 0.8736, 0.3066], ["Si", 0.6236, 0.1264, 0.3066], ["Si", 0.8764, 0.3736, 0.3066], ["Si", 0.6236, 0.6264, 0.3066], ["Si", 0.8764, 0.8736, 0.3066], ["Si", 0.9986, 0.0014, 0.2638], ["Si", 0.2514, 0.2486, 0.2638], ["Si", 0.9986, 0.5014, 0.2638], ["Si", 0.2514, 0.7486, 0.2638], ["Si", 0.4986, 0.0014, 0.2638], ["Si", 0.7514, 0.2486, 0.2638], ["Si", 0.4986, 0.5014, 0.2638], ["Si", 0.7514, 0.7486, 0.2638], ["Ge", 0.1236, 0.3736, 0.22], ["Si", 0.3764, 0.1264, 0.22], ["Ge", 0.1236, 0.8736, 0.22], ["Si", 0.3764, 0.6264, 0.22], ["Ge", 0.6236, 0.3736, 0.22], ["Si", 0.8764, 0.1264, 0.22], ["Ge", 0.6236, 0.8736, 0.22], ["Si", 0.8764, 0.6264, 0.22], ["Si", 0.9986, 0.2486, 0.1752], ["Ge", 0.2514, 0.0014, 0.1752], ["Si", 0.9986, 0.7486, 0.1752], ["Ge", 0.2514, 0.5014, 0.1752], ["Si", 0.4986, 0.2486, 0.1752], ["Ge", 0.7514, 0.0014, 0.1752], ["Si", 0.4986, 0.7486, 0.1752], ["Ge", 0.7514, 0.5014, 0.1752], ["Si", 0.1236, 0.1264, 0.1314], ["Si", 0.3764, 0.3736, 0.1314], ["Si", 0.1236, 0.6264, 0.1314], ["Si", 0.3764, 0.8736, 0.1314], ["Si", 0.6236, 0.1264, 0.1314], ["Si", 0.8764, 0.3736, 0.1314], ["Si", 0.6236, 0.6264, 0.1314], ["Si", 0.8764, 0.8736, 0.1314], ["Si", 0.0005, 0.9998, 0.0892], ["Si", 0.2538, 0.249, 0.09], ["Si", 0.9948, 0.5097, 0.0848], ["Si", 0.2504, 0.7448, 0.0859], ["Si", 0.5007, 0.9962, 0.0887], ["Si", 0.7469, 0.2553, 0.0895], ["Si", 0.4983, 0.4969, 0.087], ["Si", 0.7556, 0.7447, 0.0877], ["Ge", 0.1313, 0.3796, 0.0471], ["Si", 0.383, 0.1275, 0.0457], ["Ge", 0.1115, 0.8648, 0.0424], ["Si", 0.368, 0.6088, 0.0422], ["Ge", 0.6228, 0.3684, 0.0407], ["Si", 0.878, 0.135, 0.0502], ["Ge", 0.6209, 0.8612, 0.0459], ["Si", 0.8738, 0.6389, 0.0351], ["Si", 0.0136, 0.2442, 0.0062], ["Ge", 0.222, 0.0268, 0.0059], ["Si", 0.9693, 0.797, 0.9859], ["Ge", 0.3146, 0.3988, 0.0002], ["Si", 0.5383, 0.2017, 0.9986], ["Ge", 0.7649, 0.9941, 0.0088], ["Si", 0.504, 0.7234, 0.0012], ["Ge", 0.711, 0.5278, 0.9931], ["Sc", 0.5888, 0.5728, 0.9039], ["N", 0.3032, 0.634, 0.7977], ["O", 0.4492, 0.5156, 0.8614], ["O", 0.792, 0.9537, 0.5646], ["Ta", 0.7943, 0.6618, 0.6772], ["Sc", 0.7395, 0.616, 0.5212], ["N", 0.9492, 0.4148, 0.8737], ["O", 0.1411, 0.6065, 0.718], ["Sc", 0.8065, 0.9485, 0.7288], ["N", 0.8791, 0.9214, 0.973], ["Sc", 0.9928, 0.5848, 0.5927], ["O", 0.2491, 0.2872, 0.8281], ["Sc", 0.3767, 0.8961, 0.9223], ["O", 0.1027, 0.482, 0.8023], ["O", 0.0392, 0.9241, 0.59], ["O", 0.1319, 0.2068, 0.8948], ["O", 0.6039, 0.2923, 0.8808], ["O", 0.0454, 0.713, 0.8463], ["O", 0.8459, 0.6732, 0.5671], ["O", 0.8471, 0.3659, 0.4563], ["Sc", 0.9133, 0.8246, 0.538], ["Ta", 0.1325, 0.1404, 0.8352], ["Sc", 0.0481, 0.3136, 0.5905], ["Sc", 0.4252, 0.7118, 0.8379], ["O", 0.9418, 0.5936, 0.656], ["O", 0.1344, 0.4709, 0.5634], ["O", 0.7644, 0.3021, 0.8101], ["N", 0.3899, 0.8416, 0.4651], ["O", 0.9519, 0.1641, 0.6206], ["O", 0.6469, 0.4645, 0.5378], ["O", 0.2675, 0.0187, 0.9508], ["O", 0.0305, 0.0084, 0.8567], ["O", 0.8304, 0.7663, 0.7212], ["N", 0.9945, 0.226, 0.8047], ["O", 0.6204, 0.9466, 0.7387], ["Sc", 0.8079, 0.1964, 0.6631], ["O", 0.6446, 0.0563, 0.8448], ["O", 0.3044, 0.8747, 0.632], ["Sc", 0.2741, 0.4935, 0.6079], ["N", 0.4156, 0.4221, 0.5661], ["Ta", 0.4454, 0.844, 0.5294], ["N", 0.4755, 0.1738, 0.7906], ["O", 0.9012, 0.4212, 0.5856], ["N", 0.1831, 0.0939, 0.6781], ["O", 0.3852, 0.4044, 0.7814], ["O", 0.5497, 0.6851, 0.7832], ["Sc", 0.6741, 0.8631, 0.8455], ["O", 0.4258, 0.8189, 0.9739], ["N", 0.3833, 0.395, 0.6533], ["O", 0.9236, 0.3239, 0.7087], ["O", 0.6518, 0.6123, 0.4524], ["Sc", 0.2787, 0.4739, 0.8325], ["O", 0.5214, 0.028, 0.6621], ["O", 0.9673, 0.3181, 0.9649], ["N", 0.3486, 0.6959, 0.547], ["O", 0.6933, 0.7574, 0.6428], ["O", 0.5478, 0.9814, 0.4899], ["Sc", 0.7153, 0.6019, 0.7991], ["O", 0.6547, 0.1087, 0.9812], ["O", 0.5482, 0.933, 0.5697], ["O", 0.6999, 0.2116, 0.7177], ["N", 0.3378, 0.1671, 0.6175], ["Sc", 0.6634, 0.9267, 0.6228], ["O", 0.2095, 0.6599, 0.4628], ["N", 0.1354, 0.3843, 0.6424], ["O", 0.3414, 0.9351, 0.7184], ["Ta", 0.1354, 0.6887, 0.8954], ["O", 0.8103, 0.7587, 0.4835], ["Sc", 0.4897, 0.292, 0.6117], ["Sc", 0.553, 0.1114, 0.7241], ["Sc", 0.4788, 0.8337, 0.7479], ["O", 0.9701, 0.0451, 0.7164], ["O", 0.2911, 0.0701, 0.8574], ["Sc", 0.7521, 0.3782, 0.7419], ["O", 0.5743, 0.7397, 0.8795], ["O", 0.3049, 0.945, 0.5465], ["O", 0.9757, 0.9728, 0.4982], ["Sc", 0.4973, 0.3072, 0.5049], ["Ta", 0.2623, 0.2794, 0.6672], ["N", 0.4619, 0.8895, 0.8144], ["Sc", 0.2364, 0.7287, 0.6797], ["Ta", 0.4616, 0.046, 0.8363], ["N", 0.1946, 0.1101, 0.7753], ["O", 0.6919, 0.5061, 0.854], ["O", 0.1846, 0.3261, 0.7253], ["O", 0.1779, 0.5234, 0.8935], ["Ta", 0.3417, 0.0192, 0.6599], ["O", 0.1133, 0.1748, 0.5546], ["O", 0.1026, 0.1323, 0.9918], ["Ta", 0.9561, 0.3982, 0.8149], ["Sc", 0.1419, 0.5833, 0.5113], ["Sc", 0.9215, 0.0129, 0.9124], ["O", 0.6502, 0.219, 0.4766], ["O", 0.1882, 0.655, 0.6227], ["Sc", 0.7785, 0.365, 0.8914], ["Sc", 0.03, 0.9996, 0.6534], ["Sc", 0.1993, 0.8112, 0.5811], ["O", 0.0701, 0.7152, 0.5467], ["O", 0.1052, 0.8541, 0.684], ["Sc", 0.813, 0.1328, 0.8279], ["N", 0.4754, 0.0365, 0.9006], ["O", 0.2549, 0.3403, 0.9499], ["Sc", 0.6232, 0.1377, 0.9115], ["Sc", 0.0858, 0.3669, 0.9186], ["O", 0.7319, 0.4674, 0.9402], ["O", 0.7224, 0.5255, 0.6988], ["O", 0.5473, 0.2025, 0.554], ["Sc", 0.9507, 0.0754, 0.5601], ["O", 0.4024, 0.6944, 0.7101], ["O", 0.7859, 0.0106, 0.6626], ["N", 0.4515, 0.4878, 0.4799], ["O", 0.98, 0.5305, 0.4889], ["Sc", 0.3164, 0.1708, 0.9182], ["O", 0.0794, 0.8401, 0.7768], ["O", 0.3877, 0.1961, 0.7113], ["O", 0.3286, 0.2233, 0.4932], ["O", 0.5812, 0.7074, 0.5313], ["N", 0.5907, 0.6277, 0.9724], ["O", 0.6831, 0.278, 0.625], ["Sc", 0.0453, 0.1992, 0.7379], ["Sc", 0.9443, 0.8619, 0.8223], ["O", 0.4787, 0.2279, 0.9525], ["Sc", 0.6633, 0.0711, 0.5314], ["O", 0.1366, 0.1132, 0.4604], ["Sc", 0.751, 0.3337, 0.569], ["Sc", 0.5631, 0.3725, 0.8249], ["O", 0.8413, 0.9911, 0.7899], ["Sc", 0.2843, 0.1293, 0.5535], ["O", 0.8616, 0.5039, 0.7764], ["Ta", 0.4681, 0.5611, 0.5348], ["Sc", 0.1569, 0.9551, 0.7355], ["Ta", 0.3237, 0.2401, 0.7697], ["Sc", 0.1298, 0.6601, 0.7805], ["O", 0.8186, 0.1625, 0.8966], ["O", 0.8249, 0.9093, 0.8777], ["O", 0.6088, 0.4594, 0.77], ["N", 0.0504, 0.743, 0.944], ["O", 0.8136, 0.1855, 0.5417], ["O", 0.7898, 0.7573, 0.8146], ["Sc", 0.439, 0.5634, 0.7527], ["O", 0.29, 0.7662, 0.8869], ["Sc", 0.0534, 0.4624, 0.6947]]}, "structure_after_r2scan": {"lattice_angstrom": [[10.99, 0.0, 0.0], [0.0, 10.99, 0.0], [0.0, 0.0, 31.361]], "sites_fractional": [["Si", 0.0211, 0.025, 0.4481], ["Si", 0.246, 0.2126, 0.4455], ["Si", 0.9565, 0.4712, 0.4419], ["Si", 0.2822, 0.7648, 0.4338], ["Si", 0.4826, 0.9605, 0.4406], ["Si", 0.7462, 0.2708, 0.4378], ["Si", 0.5245, 0.5384, 0.4333], ["Si", 0.7481, 0.7279, 0.4347], ["Ge", 0.1276, 0.3693, 0.4052], ["Si", 0.3813, 0.1151, 0.3979], ["Ge", 0.1226, 0.8788, 0.4001], ["Si", 0.3878, 0.6378, 0.3883], ["Ge", 0.6177, 0.3786, 0.392], ["Si", 0.8772, 0.1291, 0.4015], ["Ge", 0.6311, 0.8723, 0.3956], ["Si", 0.8829, 0.6184, 0.3925], ["Si", 0.002, 0.2501, 0.3541], ["Ge", 0.2486, 0.0003, 0.3513], ["Si", 0.0042, 0.7519, 0.3517], ["Ge", 0.2499, 0.4984, 0.3533], ["Si", 0.4951, 0.2453, 0.3509], ["Ge", 0.7574, 0.0058, 0.3524], ["Si", 0.5092, 0.7571, 0.3468], ["Ge", 0.7504, 0.5023, 0.3483], ["Si", 0.1236, 0.1264, 0.3066], ["Si", 0.3764, 0.3736, 0.3066], ["Si", 0.1236, 0.6264, 0.3066], ["Si", 0.3764, 0.8736, 0.3066], ["Si", 0.6236, 0.1264, 0.3066], ["Si", 0.8764, 0.3736, 0.3066], ["Si", 0.6236, 0.6264, 0.3066], ["Si", 0.8764, 0.8736, 0.3066], ["Si", 0.9986, 0.0014, 0.2638], ["Si", 0.2514, 0.2486, 0.2638], ["Si", 0.9986, 0.5014, 0.2638], ["Si", 0.2514, 0.7486, 0.2638], ["Si", 0.4986, 0.0014, 0.2638], ["Si", 0.7514, 0.2486, 0.2638], ["Si", 0.4986, 0.5014, 0.2638], ["Si", 0.7514, 0.7486, 0.2638], ["Ge", 0.1236, 0.3736, 0.22], ["Si", 0.3764, 0.1264, 0.22], ["Ge", 0.1236, 0.8736, 0.22], ["Si", 0.3764, 0.6264, 0.22], ["Ge", 0.6236, 0.3736, 0.22], ["Si", 0.8764, 0.1264, 0.22], ["Ge", 0.6236, 0.8736, 0.22], ["Si", 0.8764, 0.6264, 0.22], ["Si", 0.9986, 0.2486, 0.1752], ["Ge", 0.2514, 0.0014, 0.1752], ["Si", 0.9986, 0.7486, 0.1752], ["Ge", 0.2514, 0.5014, 0.1752], ["Si", 0.4986, 0.2486, 0.1752], ["Ge", 0.7514, 0.0014, 0.1752], ["Si", 0.4986, 0.7486, 0.1752], ["Ge", 0.7514, 0.5014, 0.1752], ["Si", 0.1236, 0.1264, 0.1314], ["Si", 0.3764, 0.3736, 0.1314], ["Si", 0.1236, 0.6264, 0.1314], ["Si", 0.3764, 0.8736, 0.1314], ["Si", 0.6236, 0.1264, 0.1314], ["Si", 0.8764, 0.3736, 0.1314], ["Si", 0.6236, 0.6264, 0.1314], ["Si", 0.8764, 0.8736, 0.1314], ["Si", 0.9997, 0.0004, 0.0883], ["Si", 0.2573, 0.2464, 0.0894], ["Si", 0.9876, 0.5132, 0.0862], ["Si", 0.2441, 0.7501, 0.0868], ["Si", 0.5004, 0.9962, 0.089], ["Si", 0.7472, 0.2558, 0.0879], ["Si", 0.4995, 0.4929, 0.0872], ["Si", 0.7548, 0.7456, 0.0873], ["Ge", 0.1122, 0.3675, 0.0518], ["Si", 0.38, 0.1181, 0.0443], ["Ge", 0.1065, 0.8652, 0.04], ["Si", 0.374, 0.623, 0.0462], ["Ge", 0.6188, 0.3666, 0.0379], ["Si", 0.8769, 0.1338, 0.0476], ["Ge", 0.6212, 0.8644, 0.0458], ["Si", 0.8668, 0.6397, 0.0326], ["Si", 0.0161, 0.2369, 0.0032], ["Ge", 0.2237, 0.0183, 0.0024], ["Si", 0.9606, 0.7995, 0.9847], ["Ge", 0.2481, 0.4772, 0.0077], ["Si", 0.5259, 0.2006, 0.9969], ["Ge", 0.759, 0.9973, 0.0072], ["Si", 0.5041, 0.7306, 0.002], ["Ge", 0.7009, 0.5298, 0.991], ["Sc", 0.5694, 0.5829, 0.9034], ["N", 0.2857, 0.6517, 0.7935], ["O", 0.4325, 0.5312, 0.8568], ["O", 0.7842, 0.9695, 0.5626], ["Ta", 0.7813, 0.6774, 0.6741], ["Sc", 0.7321, 0.6319, 0.5207], ["N", 0.9381, 0.4243, 0.8719], ["O", 0.1311, 0.6264, 0.715], ["Sc", 0.7951, 0.9637, 0.7261], ["N", 0.8727, 0.9262, 0.9705], ["Sc", 0.9856, 0.5996, 0.5909], ["O", 0.2341, 0.3052, 0.8229], ["Sc", 0.3957, 0.8797, 0.9192], ["O", 0.0824, 0.4999, 0.7978], ["O", 0.0302, 0.9398, 0.5864], ["O", 0.1451, 0.2289, 0.8944], ["O", 0.5826, 0.3049, 0.877], ["O", 0.0305, 0.7339, 0.8444], ["O", 0.8402, 0.6902, 0.5659], ["O", 0.8474, 0.3727, 0.454], ["Sc", 0.9086, 0.8408, 0.5366], ["Ta", 0.1237, 0.1618, 0.8334], ["Sc", 0.0414, 0.3304, 0.5875], ["Sc", 0.4079, 0.7238, 0.834], ["O", 0.9297, 0.6082, 0.654], ["O", 0.1305, 0.4868, 0.5623], ["O", 0.7607, 0.3216, 0.8118], ["N", 0.3868, 0.8512, 0.4626], ["O", 0.9439, 0.1807, 0.6176], ["O", 0.6415, 0.4786, 0.5353], ["O", 0.2665, 0.9985, 0.9469], ["O", 0.0123, 0.0367, 0.8561], ["O", 0.8139, 0.7803, 0.7188], ["N", 0.9864, 0.2429, 0.802], ["O", 0.6085, 0.9631, 0.7342], ["Sc", 0.8007, 0.2124, 0.6612], ["O", 0.6347, 0.0701, 0.8414], ["O", 0.2923, 0.8956, 0.6292], ["Sc", 0.269, 0.5129, 0.6067], ["N", 0.4121, 0.4389, 0.5653], ["Ta", 0.4381, 0.8577, 0.5269], ["N", 0.4626, 0.1884, 0.7868], ["O", 0.8946, 0.4371, 0.5819], ["N", 0.171, 0.1114, 0.6756], ["O", 0.3714, 0.4202, 0.7774], ["O", 0.5334, 0.6978, 0.7803], ["Sc", 0.6558, 0.879, 0.8496], ["O", 0.4197, 0.8243, 0.9762], ["N", 0.3765, 0.4103, 0.6523], ["O", 0.9132, 0.343, 0.7062], ["O", 0.6484, 0.6185, 0.4507], ["Sc", 0.2579, 0.4897, 0.8277], ["O", 0.5093, 0.0491, 0.6592], ["O", 0.9694, 0.3155, 0.9631], ["N", 0.3408, 0.7091, 0.5445], ["O", 0.6844, 0.773, 0.6385], ["O", 0.544, 0.9932, 0.4875], ["Sc", 0.7008, 0.6193, 0.797], ["O", 0.642, 0.1111, 0.9784], ["O", 0.5397, 0.9491, 0.5672], ["O", 0.6905, 0.2298, 0.7155], ["N", 0.3255, 0.1855, 0.6144], ["Sc", 0.6563, 0.9431, 0.6194], ["O", 0.2082, 0.6658, 0.4605], ["N", 0.1266, 0.4022, 0.6401], ["O", 0.3233, 0.9424, 0.7153], ["Ta", 0.1235, 0.7009, 0.8924], ["O", 0.8059, 0.7668, 0.4815], ["Sc", 0.4821, 0.3068, 0.6098], ["Sc", 0.5436, 0.1299, 0.7214], ["Sc", 0.4684, 0.8488, 0.7448], ["O", 0.9567, 0.0651, 0.7127], ["O", 0.2835, 0.0845, 0.8528], ["Sc", 0.739, 0.4002, 0.7374], ["O", 0.5426, 0.7595, 0.8838], ["O", 0.2965, 0.9584, 0.543], ["O", 0.9681, 0.9856, 0.4952], ["Sc", 0.4944, 0.3202, 0.5025], ["Ta", 0.2526, 0.2957, 0.6638], ["N", 0.452, 0.9024, 0.8111], ["Sc", 0.2267, 0.7504, 0.6778], ["Ta", 0.453, 0.0592, 0.832], ["N", 0.1824, 0.1249, 0.7734], ["O", 0.6725, 0.5256, 0.8521], ["O", 0.1746, 0.3406, 0.7227], ["O", 0.1629, 0.5364, 0.8857], ["Ta", 0.3302, 0.0371, 0.6587], ["O", 0.1043, 0.1918, 0.5508], ["O", 0.1175, 0.1386, 0.9863], ["Ta", 0.9376, 0.4115, 0.8131], ["Sc", 0.1384, 0.597, 0.51], ["Sc", 0.9075, 0.0315, 0.9124], ["O", 0.6475, 0.2298, 0.4748], ["O", 0.1812, 0.6739, 0.6209], ["Sc", 0.7614, 0.3782, 0.8864], ["Sc", 0.0199, 0.0174, 0.6501], ["Sc", 0.1922, 0.8266, 0.5783], ["O", 0.0631, 0.7297, 0.5444], ["O", 0.0895, 0.8715, 0.6811], ["Sc", 0.8067, 0.1464, 0.8269], ["N", 0.4687, 0.0384, 0.8964], ["O", 0.2334, 0.4257, 0.9565], ["Sc", 0.6093, 0.1528, 0.909], ["Sc", 0.0792, 0.3841, 0.9176], ["O", 0.7151, 0.4715, 0.937], ["O", 0.704, 0.543, 0.6951], ["O", 0.5463, 0.2202, 0.5525], ["Sc", 0.9435, 0.0921, 0.5569], ["O", 0.3949, 0.7091, 0.7062], ["O", 0.7765, 0.0266, 0.6597], ["N", 0.4463, 0.4968, 0.4781], ["O", 0.9809, 0.5379, 0.487], ["Sc", 0.3117, 0.1489, 0.9159], ["O", 0.0565, 0.857, 0.7737], ["O", 0.3741, 0.2061, 0.708], ["O", 0.3248, 0.2334, 0.491], ["O", 0.5744, 0.7214, 0.53], ["N", 0.5804, 0.6315, 0.971], ["O", 0.6772, 0.2943, 0.6233], ["Sc", 0.033, 0.2168, 0.7355], ["Sc", 0.9269, 0.8803, 0.8215], ["O", 0.4581, 0.2291, 0.9517], ["Sc", 0.6566, 0.0853, 0.5291], ["O", 0.1375, 0.1162, 0.4584], ["Sc", 0.7427, 0.3475, 0.5666], ["Sc", 0.5396, 0.3937, 0.8228], ["O", 0.8331, 0.0098, 0.7867], ["Sc", 0.2739, 0.1421, 0.5505], ["O", 0.845, 0.5223, 0.7738], ["Ta", 0.462, 0.5743, 0.5324], ["Sc", 0.1387, 0.9707, 0.7334], ["Ta", 0.31, 0.2547, 0.7659], ["Sc", 0.1099, 0.6775, 0.7774], ["O", 0.801, 0.178, 0.8954], ["O", 0.8115, 0.9294, 0.8768], ["O", 0.5965, 0.4739, 0.7679], ["N", 0.0418, 0.7433, 0.9428], ["O", 0.8065, 0.2002, 0.539], ["O", 0.7667, 0.7782, 0.8151], ["Sc", 0.4259, 0.5783, 0.7485], ["O", 0.2787, 0.7763, 0.8842], ["Sc", 0.045, 0.4802, 0.6926]]}, "definitions": "The barrier for holes is the channel's valence edge less the insulator's, and that for electrons is the insulator's conduction edge less the channel's. By our own rule, the glass's valence edge passes over one filled level for every 20 anions, which in oxides usually puts it 0.2 to 0.7 eV under the highest, and with nitrogen can put it further. Its conduction edge passes over up to as many empty levels that are spread over fewer than ten atoms.", "run_times": ["r²SCAN and HSE06 on the channel's crystal in our DFT code (8 atoms): 120 s on 16 vCPUs (Intel Xeon).", "melt, quench and vibrations of the glass with PET-MAD, 6 runs (102 atoms): 1,749 to 1,848 s each on 4 vCPUs (AMD EPYC).", "r²SCAN relaxation of the glass in our DFT code, 6 runs (102 atoms): 150 to 607 s each on 16 vCPUs (AMD EPYC).", "levels of the glass in our DFT code, once with HSE06 and twice with dielectric-dependent PBE0, 6 runs (102 atoms): 208 to 422 s each on 16 vCPUs (AMD EPYC, Intel Xeon).", "melt and quench of the insulator on the channel with PET-MAD, 10 runs (230 atoms): 471 to 2,065 s each on 16 vCPUs (AMD EPYC, Intel Xeon).", "r²SCAN relaxation of the stack in our DFT code, 10 runs (230 atoms): 174 to 432 s each on 16 vCPUs (AMD EPYC, Intel Xeon)."]}